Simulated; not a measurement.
{"formula": "Na2MnGe2Se6", "space_group": "I4/mcm", "property": "Bader charges", "method": {"name": "r²SCAN+rVV10, with Bader's analysis of the density", "program": "our DFT code", "known_error": "In our tests on over 100 crystals, our DFT code's and VASP's mean charges of an element differed by 0.01 e in the median, and by about 0.3 e at most, in perchlorates, where our DFT code's match a calculation with all the electrons."}, "notes": ["Sites are numbered by element in the order of the structure's list, and are given only where an element's atoms differ by 0.05 e or more.", "A Bader charge is not an oxidation state: in a salt it's usually smaller, and in an alloy it also counts how the atoms share the space.", "Our own script averages the atoms' charges, and gives any maximum of the density on a bond between two like atoms of a non-metal or metalloid to those atoms.", "The remaining notes are on the crystal's structure and ground state.", "Without a U, the gap in r²SCAN+rVV10 of a compound with moments on an open d shell can be several times too narrow.", "r²SCAN+rVV10 can choose the wrong magnetic order, or give one to a crystal that really has none."], "values": {"mean_charges_e": {"Na": 0.87, "Mn": 1.13, "Ge": 1.01, "Se": -0.81}, "charges_of_unlike_sites_e": {"Se1": -0.68, "Se2": -0.88}, "mean_basin_volumes_Å3": {"Na": 10.8, "Mn": 15.0, "Ge": 14.9, "Se": 35.8}}, "structure": {"cell": {"a": 7.745, "c": 18.98}, "sites": [["Na", "8f", 0, 0, 0.1116], ["Mn", "4b", 0, 0.5, 0.25], ["Ge", "8g", 0, 0.5, 0.0848], ["Se", "8h", 0.1639, 0.6639, 0], ["Se", "16l", 0.1712, 0.6712, 0.3411]], "relaxed_in": "r²SCAN+rVV10", "starting_structure": "a measured one from the Crystallography Open Database"}, "ground_state": {"method": "r²SCAN+rVV10", "program": "our DFT code", "energy_above_hull_meV_per_atom": 6, "magnetic_order": "antiferromagnetic"}, "run_times": {"this_property": ["Our DFT code, r²SCAN+rVV10 single point with Bader charges (44 atoms, 32 k-points, spin-polarised): 98 s on 16 vCPUs (AMD EPYC)."]}}